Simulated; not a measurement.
{"formula": "SnBiP2", "space_group": "R-3m", "property": "plasma frequency and Fermi velocity", "method": {"name": "r²SCAN", "program": "The DFT code and BoltzTraP2 26.3.1", "known_error": "In our tests on 28 metals, its plasma frequencies missed the measured ones by 13% in the median and were mostly too high, most of all in the magnets Fe and FeSn, at 1.7 and 2.6 times the measured."}, "notes": ["BoltzTraP2 interpolated the bands from 663 irreducible k-points. The sums over the Fermi surface are at 300 K, without spin–orbit coupling. The plasma frequency is Drude's, unscreened. All electrons are taken to have one mean free path λ, which isn't calculated. Correlations that make electrons heavier are left out."], "structure": {"cell": {"a": 4.01, "c": 19.765}, "sites": [["Sn", "3a", 0, 0, 0], ["Bi", "3b", 0, 0, 0.5], ["P", "6c", 0, 0, 0.255]], "relaxed_in": "r²SCAN", "starting_structure": "a calculated one from the Alexandria database"}, "values": {"plasma_frequency_eV": 6.8, "rms_fermi_velocity_1e5_m_per_s": 9.63, "resistivity_times_mean_free_path_1e-16_ohm_m2": 11.1, "lowest_plasma_frequency_eV": 6.59, "highest_plasma_frequency_eV": 7.19, "resistivity_times_mean_free_path_along_best_axis_1e-16_ohm_m2": 9.91, "resistivity_times_mean_free_path_along_worst_axis_1e-16_ohm_m2": 11.8}, "ground_state": {"method": "r²SCAN", "program": "dft", "energy_above_hull_meV_per_atom": 111, "magnetic_order": "none"}, "notes_on_the_results": {"notes": ["The plasma frequency is 6.59 eV in the ab plane and 7.19 along c, with a root mean square of 6.80. On their own k-mesh, these sums have 0.44 states per eV and atom at the Fermi level.", "The resistivity times λ is 11.8 × 10⁻¹⁶ Ω m² in the ab plane and 9.91 along c, with a harmonic mean of 11.1.", "The remaining notes are on the crystal's structure and ground state.", "Spin–orbit coupling takes the ground state's density of states at the Fermi level from 0.41 to 0.52 per eV per atom."]}, "run_times": {"this_property": ["r²SCAN single point with band energies, 4 runs (4 atoms, 500 k-points): from 8 s (bands at 98 k-points) to 16 s (bands at 320 k-points) on 4 vCPUs, summing to 48 s.", "r²SCAN single point with band energies (4 atoms, 500 k-points, bands at 663 k-points): 5 s on 16 vCPUs (AMD EPYC).", "BoltzTraP2, band interpolation and Boltzmann transport, 3 runs (4 atoms, 2 bands): from 7 s (98 irreducible k-points) to 9 s (663 irreducible k-points) on 4 vCPUs (Intel Xeon), summing to 24 s.", "Together these used 6.1 vCPU-minutes."]}}